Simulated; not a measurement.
{"subject": "Diffusion of Al in place of Hf, with one Hf vacancy, at charge -5, along the (101) twin boundary of HfO2 (monoclinic)", "series": ["Vacancies, alone or with a guest, diffusing along the (101) twin boundary of HfO2 (monoclinic), in which the moving element or its charge changes", "Diffusion of Al in place of Hf, with one Hf vacancy, at charge -5, along grain boundaries of HfO2 (monoclinic), in which the boundary changes"], "method": "Plane-wave PAW r²SCAN, at a cutoff of 540 eV, with no spin–orbit coupling, zero-point energy, tunnelling or entropy. The periodic cell has 240 sites and one defect, 9.5 Å from its images. Its size is fixed, as are the atoms at its second boundary, 16.9 Å away. The perfect crystal's cell has 240 sites, and meshes that are about as dense. A learned potential proposed the defect's forms and the hops between them, some of several atoms at once, within about 4.5 Å of the boundary. An optimiser of ours then relaxed on r²SCAN's forces the forms that might be lowest, and the forms and saddles of the lowest routes, aiming at 0.03 eV/Å, on 2 k-points and with a Gaussian smearing of 0.01 eV. Those runs had no spin. For some lesser hop it found only a path that stays under the route's top, and no saddle. Hops in which atoms pass from site to site in a ring round the cell were left out. Each relaxed hop was traced from end to end, in steps that move no atom by more than about 0.7 Å, so a short one may have no points but its ends and its top. No frequencies were calculated. Each energy is a single point on 2 k-points, with a search for lower electronic states, extrapolated from a smearing of 0.01 eV. In the hybrids that search is the program's lighter one. The other methods are such single points on r²SCAN's deciding structures, on 2 k-points, scaled to their own volume of HfO2: HSE06 (510 eV, lengths × 1), DD-PBE0 (510 eV, lengths × 1.001) and PBEsol (510 eV, lengths × 0.9974). Lengths, charges and moments are r²SCAN's. DD-PBE0 is a dielectric-dependent hybrid, whose share of exact exchange, 0.22, is one over r²SCAN's electronic permittivity of the host. The cell's charge is fixed, on a uniform background, with no correction for its images. Levels are means over the k-points, counted from the perfect crystal's valence edge. One with little share near the defect is the host's. The cell's charge bends the bands, and so shifts them by tenths of an eV or more. A route is a chain of hops that carries Al on without end, at least partly along the named direction, and its migration barrier is its highest point over that defect's lowest form. A guest and its vacancy or extra atom travel together, within about half the cell's width, so routes on which they part are left out. The perfect crystal's search was also given the hops of a route that a separate search of ours had found. Of the host's atoms only Hf was sent from site to site, so forms and routes with antisites weren't sought, though any that turned up count. They could raise or lower the barrier. Each migration barrier counts from the lowest state in its own cell, so where the boundary binds the mover it can have a higher one than the crystal and still carry more.", "known_errors": "In random cases with a gap, a second search, twice as hard and on another potential, changed the easiest direction's value by 0.14 eV on average (10% of the mean value), and by over 0.1 eV in 2 of 12, and the other direction's by 0.05 eV on average (3% of the mean value), and by over 0.1 eV in 1 of 10. In tests, mostly of metals' grain boundaries, a new search in a cell of about twice the area changed the easiest direction's value by 0.15 eV on average (8% of the mean value), and by over 0.1 eV in 7 of 12, and the other direction's by 0.13 eV on average (6% of the mean value), and by over 0.1 eV in 3 of 11. One ordered boundary or interface at 0 K isn't a real one, which is more disordered and has many routes.", "lab_check": "This sort missed its lab check, of migration barriers in oxides. The mean error of r²SCAN was 2.69 eV for 6 measured activation energies, none in HfO₂ (75% of their size, with all of ours too low). Differences between movers in one oxide were off by 2.33 eV, or 166% of their measured size. A measured one can include the cost of forming the defect, which a migration barrier doesn't.", "clean_boundary": {"method": "r²SCAN", "crystal": "monoclinic", "disorientation_deg": 180.0, "energy_J_m2": 0.624, "excess_volume_A": 0.1, "roomiest_hole_radius_A": 2.08, "roomiest_hole_radius_in_the_bulk_A": 2.03, "repeat_in_coincidence_cells": 1, "found_by": "A search of 1,187 trials on interatomic potentials, ranked by the learned PET-MAD, varied the grains' slide, the boundary's number of atoms and its repeat, at the crystal's composition. r²SCAN relaxed the lowest candidates, and this is the lowest of those that ended soundly, or the simplest that ties with it."}, "gap_of_the_perfect_crystal_eV": {"r²SCAN": 4.59, "HSE06": 5.68, "DD-PBE0": 6.15, "PBEsol": 4.0}, "in_the_perfect_crystal": [{"defect": "Al in place of Hf, with one Hf vacancy", "searched": {"PET-MAD": {"starts": 73, "forms": 76, "paths": 126}, "r²SCAN": {"forms": 33, "paths": 18, "further_tops_looked_at": 3}}, "forms": [{"form": "A", "Al": {"neighbours_A": {"O": [1.81, 1.86, 1.86, 1.88, 1.94]}, "next_atom_beyond_those_A": 2.97, "Voronoi_volume_A3": 8.4, "from_the_nearest_Hf_site_A": 1.86, "Bader_charge_e": 2.59}, "emptiest_Hf_site_before_it_was_emptied": {"neighbours_A": {"O": [2.04, 2.05, 2.14, 2.14, 2.16, 2.24, 2.25]}, "next_atom_beyond_those_A": 3.31, "Voronoi_volume_A3": 9.2}, "nearest_atom_to_that_site_now_A": 2.14, "Al_to_that_A": 2.73, "levels": {"r²SCAN": {"highest_filled": {"eV": 0.14, "share_near_the_defect": 0.41}, "lowest_empty": {"eV": 4.65, "share_near_the_defect": 0.02}}, "HSE06": {"highest_filled": {"eV": 0.14, "share_near_the_defect": 0.39}, "lowest_empty": {"eV": 5.75, "share_near_the_defect": 0.02}}}, "over_the_lowest_form_eV": {"r²SCAN": 0.0}}, {"form": "B", "Al": {"neighbours_A": {"O": [1.68, 1.69, 1.8, 1.89]}, "next_atom_beyond_those_A": 2.89, "Voronoi_volume_A3": 9.5, "from_the_nearest_Hf_site_A": 1.84, "Bader_charge_e": 2.58}, "emptiest_Hf_site_before_it_was_emptied": {"neighbours_A": {"O": [2.04, 2.05, 2.14, 2.14, 2.16, 2.24, 2.25]}, "next_atom_beyond_those_A": 3.31, "Voronoi_volume_A3": 9.2}, "nearest_atom_to_that_site_now_A": 1.88, "Al_to_that_A": 1.88, "levels": {"r²SCAN": {"highest_filled": {"eV": 0.29, "share_near_the_defect": 0.62}, "lowest_empty": {"eV": 4.64, "share_near_the_defect": 0.01}}}, "over_the_lowest_form_eV": {"r²SCAN": 0.08}}, {"form": "C", "Al": {"neighbours_A": {"O": [1.77, 1.84, 1.94, 2.0, 2.1, 2.24]}, "next_atom_beyond_those_A": 2.99, "Voronoi_volume_A3": 7.9, "from_the_nearest_Hf_site_A": 0.34, "Bader_charge_e": 2.59}, "emptiest_Hf_site_before_it_was_emptied": {"neighbours_A": {"O": [2.04, 2.05, 2.14, 2.14, 2.16, 2.24, 2.25]}, "next_atom_beyond_those_A": 3.31, "Voronoi_volume_A3": 9.2}, "nearest_atom_to_that_site_now_A": 2.14, "Al_to_that_A": 3.99, "levels": {"r²SCAN": {"highest_filled": {"eV": 0.86, "share_near_the_defect": 0.89}, "lowest_empty": {"eV": 4.63, "share_near_the_defect": 0.01}}}, "over_the_lowest_form_eV": {"r²SCAN": 0.23}}, {"form": "D", "Al": {"neighbours_A": {"O": [1.76, 1.87, 1.89, 1.91, 2.25]}, "next_atom_beyond_those_A": 2.72, "Voronoi_volume_A3": 8.5, "from_the_nearest_Hf_site_A": 0.53, "Bader_charge_e": 2.59}, "emptiest_Hf_site_before_it_was_emptied": {"neighbours_A": {"O": [2.04, 2.05, 2.14, 2.14, 2.16, 2.24, 2.25]}, "next_atom_beyond_those_A": 3.31, "Voronoi_volume_A3": 9.2}, "nearest_atom_to_that_site_now_A": 2.11, "Al_to_that_A": 2.99, "levels": {"r²SCAN": {"highest_filled": {"eV": 0.42, "share_near_the_defect": 0.77}, "lowest_empty": {"eV": 4.64, "share_near_the_defect": 0.01}}}, "over_the_lowest_form_eV": {"r²SCAN": 0.57}}, {"form": "E", "Al": {"neighbours_A": {"O": [1.76, 1.91, 1.93, 1.94, 1.97]}, "next_atom_beyond_those_A": 3.01, "Voronoi_volume_A3": 8.8, "from_the_nearest_Hf_site_A": 1.28, "Bader_charge_e": 2.59}, "emptiest_Hf_site_before_it_was_emptied": {"neighbours_A": {"O": [2.04, 2.05, 2.14, 2.14, 2.16, 2.24, 2.25]}, "next_atom_beyond_those_A": 3.31, "Voronoi_volume_A3": 9.2}, "nearest_atom_to_that_site_now_A": 2.16, "Al_to_that_A": 2.51, "levels": {"r²SCAN": {"highest_filled": {"eV": 0.49, "share_near_the_defect": 0.74}, "lowest_empty": {"eV": 4.63, "share_near_the_defect": 0.01}}}, "over_the_lowest_form_eV": {"r²SCAN": 0.57}}, {"form": "F", "Al": {"neighbours_A": {"O": [1.79, 1.89, 1.89, 2.04, 2.13]}, "next_atom_beyond_those_A": 2.54, "Voronoi_volume_A3": 8.6, "from_the_nearest_Hf_site_A": 0.29, "Bader_charge_e": 2.59}, "emptiest_Hf_site_before_it_was_emptied": {"neighbours_A": {"O": [2.04, 2.05, 2.14, 2.14, 2.16, 2.24, 2.25]}, "next_atom_beyond_those_A": 3.31, "Voronoi_volume_A3": 9.2}, "nearest_atom_to_that_site_now_A": 2.12, "Al_to_that_A": 3.38, "levels": {"r²SCAN": {"highest_filled": {"eV": 0.55, "share_near_the_defect": 0.87}, "lowest_empty": {"eV": 4.64, "share_near_the_defect": 0.01}}}, "over_the_lowest_form_eV": {"r²SCAN": 0.88}}], "main_hops": [{"hop": 1, "between_forms": ["E", "D"], "atoms_that_move_A": [["Al", 2.12]], "Al_at_the_top": {"neighbours_A": {"O": [1.67, 1.73, 1.74]}, "next_atom_beyond_those_A": 2.75, "Voronoi_volume_A3": 10.8, "Bader_charge_e": 2.55}, "levels": {"r²SCAN": {"highest_filled": {"eV": 0.27, "share_near_the_defect": 0.37}, "lowest_empty": {"eV": 4.64, "share_near_the_defect": 0.01}}}, "top_over_its_two_ends_eV": {"r²SCAN": [0.8, 0.8]}, "top_over_the_lowest_form_eV": {"r²SCAN": 1.37}}, {"hop": 2, "between_forms": ["F", "C"], "atoms_that_move_A": [["Hf", 2.62]], "Hf_at_the_top": {"neighbours_A": {"O": [1.88, 1.93, 2.02]}, "next_atom_beyond_those_A": 2.37, "Voronoi_volume_A3": 11.6, "Bader_charge_e": 2.67}, "levels": {"r²SCAN": {"highest_filled": {"eV": 0.69, "share_near_the_defect": 0.83}, "lowest_empty": {"eV": 4.64, "share_near_the_defect": 0.02}}, "HSE06": {"highest_filled": {"eV": 0.71, "share_near_the_defect": 0.83}, "lowest_empty": {"eV": 5.74, "share_near_the_defect": 0.02}}}, "top_over_its_two_ends_eV": {"r²SCAN": [1.25, 1.9]}, "top_over_the_lowest_form_eV": {"r²SCAN": 2.13}}], "lowest_route_in_any_direction": {"hops_in_a_repeat": 12, "repeat_A": 5.29, "highest_hop": 2, "migration_barrier_eV": {"r²SCAN": 2.13, "HSE06": 2.24, "DD-PBE0": 2.21, "PBEsol": 2.1}}}], "at_the_boundary": [{"defect": "Al in place of Hf, with one Hf vacancy", "searched": {"PET-MAD": {"starts": 121, "forms": 216, "paths": 224}, "r²SCAN": {"forms": 63, "paths": 47, "further_tops_looked_at": 55}}, "forms": [{"form": "A", "Al": {"height_A": 1.68, "neighbours_A": {"O": [1.84, 1.89, 1.91, 1.92, 1.92]}, "next_atom_beyond_those_A": 2.69, "Voronoi_volume_A3": 8.3, "from_the_nearest_Hf_site_A": 0.19, "Bader_charge_e": 2.59}, "emptiest_Hf_site_before_it_was_emptied": {"height_A": 1.63, "neighbours_A": {"O": [2.02, 2.12, 2.14, 2.16, 2.17, 2.18, 2.3]}, "next_atom_beyond_those_A": 3.4, "Voronoi_volume_A3": 9.5}, "nearest_atom_to_that_site_now_A": 2.02, "Al_to_that_A": 5.06, "levels": {"r²SCAN": {"highest_filled": {"eV": 1.26, "share_near_the_defect": 0.76}, "lowest_empty": {"eV": 4.2, "share_near_the_defect": 0.0}}, "HSE06": {"highest_filled": {"eV": 1.36, "share_near_the_defect": 0.75}, "lowest_empty": {"eV": 5.28, "share_near_the_defect": 0.0}}}, "over_the_lowest_form_eV": {"r²SCAN": 0.0}}, {"form": "B", "Al": {"height_A": 0.26, "neighbours_A": {"O": [1.83, 1.85, 1.91, 1.93, 1.99]}, "next_atom_beyond_those_A": 2.84, "Voronoi_volume_A3": 8.6, "from_the_nearest_Hf_site_A": 0.36, "Bader_charge_e": 2.59}, "emptiest_Hf_site_before_it_was_emptied": {"height_A": 1.63, "neighbours_A": {"O": [2.02, 2.12, 2.14, 2.16, 2.17, 2.18, 2.3]}, "next_atom_beyond_those_A": 3.4, "Voronoi_volume_A3": 9.5}, "nearest_atom_to_that_site_now_A": 1.9, "Al_to_that_A": 3.72, "levels": {"r²SCAN": {"highest_filled": {"eV": 1.25, "share_near_the_defect": 0.73}, "lowest_empty": {"eV": 4.24, "share_near_the_defect": 0.0}}}, "over_the_lowest_form_eV": {"r²SCAN": 0.21}}, {"form": "C", "Al": {"height_A": 0.34, "neighbours_A": {"O": [1.86, 1.92, 1.93, 1.93, 1.99, 2.19]}, "next_atom_beyond_those_A": 3.07, "Voronoi_volume_A3": 8.2, "from_the_nearest_Hf_site_A": 0.44, "Bader_charge_e": 2.6}, "emptiest_Hf_site_before_it_was_emptied": {"height_A": 1.63, "neighbours_A": {"O": [2.02, 2.12, 2.14, 2.16, 2.17, 2.18, 2.3]}, "next_atom_beyond_those_A": 3.4, "Voronoi_volume_A3": 9.5}, "nearest_atom_to_that_site_now_A": 1.91, "Al_to_that_A": 3.31, "levels": {"r²SCAN": {"highest_filled": {"eV": 1.41, "share_near_the_defect": 0.63}, "lowest_empty": {"eV": 4.19, "share_near_the_defect": 0.0}}}, "over_the_lowest_form_eV": {"r²SCAN": 0.71}}, {"form": "D", "Al": {"height_A": 1.33, "neighbours_A": {"O": [1.77, 1.84, 1.87, 1.88]}, "next_atom_beyond_those_A": 2.28, "Voronoi_volume_A3": 8.3, "from_the_nearest_Hf_site_A": 0.34, "Bader_charge_e": 2.59}, "emptiest_Hf_site_before_it_was_emptied": {"height_A": 0.13, "neighbours_A": {"O": [2.05, 2.05, 2.07, 2.1, 2.27, 2.32, 2.39]}, "next_atom_beyond_those_A": 3.29, "Voronoi_volume_A3": 9.7}, "nearest_atom_to_that_site_now_A": 2.14, "Al_to_that_A": 3.29, "levels": {"r²SCAN": {"highest_filled": {"eV": 1.16, "share_near_the_defect": 0.74}, "lowest_empty": {"eV": 4.24, "share_near_the_defect": 0.0}}}, "over_the_lowest_form_eV": {"r²SCAN": 1.13}}, {"form": "E", "Al": {"height_A": 1.16, "neighbours_A": {"O": [1.83, 1.85, 1.86, 1.97, 1.98]}, "next_atom_beyond_those_A": 2.69, "Voronoi_volume_A3": 8.6, "from_the_nearest_Hf_site_A": 0.51, "Bader_charge_e": 2.59}, "emptiest_Hf_site_before_it_was_emptied": {"height_A": 1.74, "neighbours_A": {"O": [2.06, 2.06, 2.08, 2.11, 2.17, 2.25, 2.32]}, "next_atom_beyond_those_A": 3.34, "Voronoi_volume_A3": 9.2}, "nearest_atom_to_that_site_now_A": 2.08, "Al_to_that_A": 3.01, "levels": {"r²SCAN": {"highest_filled": {"eV": 1.16, "share_near_the_defect": 0.76}, "lowest_empty": {"eV": 4.28, "share_near_the_defect": 0.0}}}, "over_the_lowest_form_eV": {"r²SCAN": 1.35}}, {"form": "F", "Al": {"height_A": 0.22, "neighbours_A": {"O": [1.84, 1.84, 1.91, 1.94, 2.01]}, "next_atom_beyond_those_A": 2.72, "Voronoi_volume_A3": 8.5, "from_the_nearest_Hf_site_A": 0.37, "Bader_charge_e": 2.59}, "emptiest_Hf_site_before_it_was_emptied": {"height_A": 0.13, "neighbours_A": {"O": [2.05, 2.05, 2.07, 2.1, 2.27, 2.32, 2.39]}, "next_atom_beyond_those_A": 3.29, "Voronoi_volume_A3": 9.7}, "nearest_atom_to_that_site_now_A": 2.1, "Al_to_that_A": 5.0, "host_atoms_well_off_their_sites": 1, "levels": {"r²SCAN": {"highest_filled": {"eV": 1.48, "share_near_the_defect": 0.6}, "lowest_empty": {"eV": 4.27, "share_near_the_defect": 0.0}}}, "over_the_lowest_form_eV": {"r²SCAN": 1.84}}, {"form": "G", "Al": {"height_A": 1.85, "neighbours_A": {"O": [1.84, 1.84, 1.85, 1.94, 1.94]}, "next_atom_beyond_those_A": 2.61, "Voronoi_volume_A3": 7.9, "from_the_nearest_Hf_site_A": 0.47, "Bader_charge_e": 2.59}, "emptiest_Hf_site_before_it_was_emptied": {"height_A": 0.13, "neighbours_A": {"O": [2.05, 2.05, 2.07, 2.1, 2.27, 2.32, 2.39]}, "next_atom_beyond_those_A": 3.29, "Voronoi_volume_A3": 9.7}, "nearest_atom_to_that_site_now_A": 1.99, "Al_to_that_A": 4.33, "host_atoms_well_off_their_sites": 1, "levels": {"r²SCAN": {"highest_filled": {"eV": 1.08, "share_near_the_defect": 0.66}, "lowest_empty": {"eV": 4.24, "share_near_the_defect": 0.0}}}, "over_the_lowest_form_eV": {"r²SCAN": 2.09}}], "main_hops": [{"hop": 1, "between_forms": ["C", "D"], "atoms_that_move_A": [["Al", 3.07], ["O", 1.07], ["O", 0.92], ["O", 0.83]], "Al_at_the_top": {"height_A": 0.49, "neighbours_A": {"O": [1.68, 1.69, 1.75]}, "next_atom_beyond_those_A": 2.36, "Voronoi_volume_A3": 10.4, "Bader_charge_e": 2.56}, "levels": {"r²SCAN": {"highest_filled": {"eV": 1.44, "share_near_the_defect": 0.84}, "lowest_empty": {"eV": 4.27, "share_near_the_defect": 0.0}}}, "top_over_its_two_ends_eV": {"r²SCAN": [2.31, 1.9]}, "top_over_the_lowest_form_eV": {"r²SCAN": 3.02}}, {"hop": 2, "between_forms": ["one that isn't listed", "one that isn't listed"], "atoms_that_move_A": [["Hf", 1.34]], "Hf_at_the_top": {"height_A": 1.45, "neighbours_A": {"O": [1.91, 2.08, 2.09, 2.15, 2.31, 2.34]}, "next_atom_beyond_those_A": 2.8, "Voronoi_volume_A3": 9.8, "Bader_charge_e": 2.73}, "levels": {"r²SCAN": {"highest_filled": {"eV": 1.41, "share_near_the_defect": 0.84}, "lowest_empty": {"eV": 4.25, "share_near_the_defect": 0.0}}}, "top_over_the_lowest_form_eV": {"r²SCAN": 3.15}}, {"hop": 3, "between_forms": ["one that isn't listed", "one that isn't listed"], "atoms_that_move_A": [["Hf", 2.19]], "Hf_at_the_top": {"height_A": 0.66, "neighbours_A": {"O": [1.91, 2.0, 2.03, 2.04, 2.33]}, "next_atom_beyond_those_A": 2.74, "Voronoi_volume_A3": 11.2, "Bader_charge_e": 2.66}, "levels": {"r²SCAN": {"highest_filled": {"eV": 1.25, "share_near_the_defect": 0.67}, "lowest_empty": {"eV": 4.24, "share_near_the_defect": 0.0}}}, "top_over_the_lowest_form_eV": {"r²SCAN": 3.22}}, {"hop": 4, "between_forms": ["E", "one that isn't listed"], "atoms_that_move_A": [["Hf", 0.64]], "Hf_at_the_top": {"height_A": 0.01, "neighbours_A": {"O": [2.06, 2.11, 2.12, 2.13, 2.19, 2.25, 2.32]}, "next_atom_beyond_those_A": 3.34, "Voronoi_volume_A3": 9.6, "Bader_charge_e": 2.72}, "levels": {"r²SCAN": {"highest_filled": {"eV": 0.93, "share_near_the_defect": 0.69}, "lowest_empty": {"eV": 4.23, "share_near_the_defect": 0.0}}, "HSE06": {"highest_filled": {"eV": 0.99, "share_near_the_defect": 0.65}, "lowest_empty": {"eV": 5.31, "share_near_the_defect": 0.0}}}, "top_over_the_lowest_form_eV": {"r²SCAN": 3.23}}, {"hop": 5, "between_forms": ["G", "E"], "atoms_that_move_A": [["Hf", 1.78]], "Hf_at_the_top": {"height_A": 0.2, "neighbours_A": {"O": [1.97, 2.0, 2.02, 2.03]}, "next_atom_beyond_those_A": 2.59, "Voronoi_volume_A3": 11.6, "Bader_charge_e": 2.69}, "levels": {"r²SCAN": {"highest_filled": {"eV": 0.92, "share_near_the_defect": 0.65}, "lowest_empty": {"eV": 4.24, "share_near_the_defect": 0.0}}, "HSE06": {"highest_filled": {"eV": 0.99, "share_near_the_defect": 0.59}, "lowest_empty": {"eV": 5.31, "share_near_the_defect": 0.0}}}, "top_over_its_two_ends_eV": {"r²SCAN": [1.15, 1.88]}, "top_over_the_lowest_form_eV": {"r²SCAN": 3.23}}, {"hop": 6, "between_forms": ["B", "F"], "atoms_that_move_A": [["Hf", 2.65]], "Hf_at_the_top": {"height_A": 0.46, "neighbours_A": {"O": [1.87, 1.98, 1.98, 2.03]}, "next_atom_beyond_those_A": 2.53, "Voronoi_volume_A3": 11.5, "Bader_charge_e": 2.58}, "levels": {"r²SCAN": {"highest_filled": {"eV": 1.34, "share_near_the_defect": 0.53}, "lowest_empty": {"eV": 4.22, "share_near_the_defect": 0.0}}, "HSE06": {"highest_filled": {"eV": 1.44, "share_near_the_defect": 0.55}, "lowest_empty": {"eV": 5.3, "share_near_the_defect": 0.0}}}, "top_over_its_two_ends_eV": {"r²SCAN": [3.31, 1.68]}, "top_over_the_lowest_form_eV": {"r²SCAN": 3.53}}], "lowest_route_along_[010]": {"hops_in_a_repeat": 17, "repeat_A": {"[010]": 5.18, "[-101]": 0.0}, "highest_hop": 5, "migration_barrier_eV": {"r²SCAN": 3.23, "HSE06": 3.23, "DD-PBE0": 3.2, "PBEsol": 3.17}}, "lowest_route_along_[-101]": {"hops_in_a_repeat": 22, "repeat_A": {"[010]": 0.0, "[-101]": 7.94}, "highest_hop": 6, "migration_barrier_eV": {"r²SCAN": 3.53, "HSE06": 3.54, "DD-PBE0": 3.52, "PBEsol": 3.37}}}], "result": {"in the perfect crystal": {"migration_barrier_eV": {"r²SCAN": 2.13, "HSE06": 2.24, "DD-PBE0": 2.21, "PBEsol": 2.1}}, "along [010]": {"migration_barrier_eV": {"r²SCAN": 3.23, "HSE06": 3.23, "DD-PBE0": 3.2, "PBEsol": 3.17}}, "along [-101]": {"migration_barrier_eV": {"r²SCAN": 3.53, "HSE06": 3.54, "DD-PBE0": 3.52, "PBEsol": 3.37}}, "easiest_direction_less_the_perfect_crystal_eV": {"r²SCAN": 1.1, "HSE06": 0.99, "DD-PBE0": 0.99, "PBEsol": 1.07}, "agreement": "The methods agree on the sign. In r²SCAN, HSE06, DD-PBE0 and PBEsol the migration barrier is higher along the boundary. They span 0.11 eV, or 10% of the largest. A charged cell gives no segregation energy, so this doesn't say whether the boundary carries more or less than the crystal. A barrier can be higher only because the defect is bound.", "log10_rates": {"about": "The common logarithm of (kT/h) exp(−E/kT), per second, with that migration barrier as E. The prefactor is assumed, and entropies and correlation are left out, so it may be off by a few powers of ten. It's for a defect that is already there.", "at_400_C": {"easiest direction": {"r²SCAN": -11.0, "HSE06": -11.0, "DD-PBE0": -10.8, "PBEsol": -10.6, "spread": 0.4}, "perfect crystal": {"r²SCAN": -2.8, "HSE06": -3.6, "DD-PBE0": -3.4, "PBEsol": -2.6, "spread": 1.0}}, "at_1000_C": {"easiest direction": {"r²SCAN": 0.6, "HSE06": 0.6, "DD-PBE0": 0.8, "PBEsol": 0.9, "spread": 0.3}, "perfect crystal": {"r²SCAN": 5.0, "HSE06": 4.6, "DD-PBE0": 4.7, "PBEsol": 5.1, "spread": 0.5}}}}, "structures": {"of": "Al in place of Hf, with one Hf vacancy, at the boundary, relaxed in r²SCAN", "cell_A": [[5.1817, 7.9432, 0.0], [-5.1817, 7.9432, 0.0], [0.0, 0.0, 33.8204]], "boundary_at_z_A": 16.91, "symbols": "O O O O O O O O O O O O O O O O O O O O O O O O Hf Hf Hf Hf Hf Hf Hf Hf Hf Hf Hf Hf O O O O O O O O O O O O O O O O O O O O O O O O O O O O O O O O O O O O O O O O O O O O O O O O O O O O O O O O O O O O O O O O O O O O O O O O O O O O O O O O O O O O O O O O O O O O O O O O O O O O O O O O O O O O O O O O O O O O O O O O O O O O O O O O O O O O O O O O Hf Hf Hf Hf Hf Hf Hf Hf Hf Hf Hf Hf Hf Hf Hf Hf Hf Hf Hf Hf Hf Hf Hf Hf Hf Hf Hf Hf Hf Hf Hf Hf Hf Hf Hf Hf Hf Hf Hf Hf Hf Hf Hf Hf Hf Hf Hf Hf Hf Hf Hf Hf Hf Hf Hf Hf Hf Hf Hf Hf Hf Hf Hf Hf Hf Hf Al", "lowest_form_A": [[1.34, 6.0, 0.19], [4.13, 1.2, 0.31], [3.58, 6.89, 1.5], [1.24, 3.82, 1.57], [3.8, 3.7, 1.83], [1.56, 0.46, 1.91], [1.56, 4.44, 31.91], [3.8, 7.67, 31.99], [1.24, 7.79, 32.25], [3.58, 2.91, 32.32], [4.13, 5.17, 33.51], [1.34, 2.02, 33.63], [1.34, 13.94, 0.19], [4.13, 9.14, 0.31], [3.58, 14.83, 1.5], [1.24, 11.76, 1.57], [3.8, 11.64, 1.83], [1.56, 8.41, 1.91], [1.56, 12.38, 31.91], [3.8, 15.61, 31.99], [1.24, 15.74, 32.25], [3.58, 10.86, 32.32], [4.13, 13.11, 33.51], [1.34, 9.97, 33.63], [2.46, 0.02, 0.13], [4.99, 5.44, 1.63], [0.19, 2.0, 1.74], [0.19, 5.97, 32.08], [4.99, 1.47, 32.19], [2.46, 3.99, 33.69], [2.46, 7.96, 0.13], [4.99, 13.39, 1.63], [0.19, 9.94, 1.74], [0.19, 13.91, 32.08], [4.99, 9.41, 32.19], [2.46, 11.93, 33.69], [4.17, 1.02, 3.11], [1.27, 5.88, 3.12], [3.93, 5.66, 3.64], [0.96, 2.58, 3.66], [3.55, 3.04, 4.78], [1.31, 7.92, 4.8], [3.85, 7.72, 5.3], [1.69, 4.7, 5.33], [4.25, 5.07, 6.47], [1.27, 2.03, 6.48], [3.92, 1.85, 6.99], [0.9, 6.77, 7.02], [3.54, 7.12, 8.14], [1.31, 4.1, 8.11], [3.84, 3.92, 8.68], [1.69, 0.87, 8.71], [4.24, 1.26, 9.85], [1.32, 6.13, 9.82], [3.95, 6.0, 10.36], [0.95, 2.96, 10.33], [3.7, 3.44, 11.52], [1.32, 0.23, 11.52], [3.84, 0.04, 12.03], [1.66, 4.98, 12.12], [4.14, 5.52, 13.25], [1.45, 2.36, 12.93], [3.9, 2.06, 13.6], [0.91, 7.07, 13.85], [3.47, 7.46, 15.24], [1.35, 4.05, 15.23], [3.89, 4.19, 15.23], [1.42, 1.38, 15.23], [0.91, 7.1, 16.61], [3.9, 2.08, 16.88], [4.15, 5.52, 17.22], [1.45, 2.38, 17.53], [1.66, 5.02, 18.35], [3.84, 0.07, 18.44], [1.32, 0.27, 18.94], [3.68, 3.46, 18.96], [0.94, 3.01, 20.13], [3.95, 6.04, 20.11], [1.32, 6.18, 20.64], [4.25, 1.29, 20.63], [1.71, 0.94, 21.76], [3.85, 3.97, 21.8], [1.32, 4.17, 22.35], [3.52, 7.16, 22.33], [0.88, 6.87, 23.44], [3.93, 1.91, 23.48], [1.27, 2.12, 23.98], [4.29, 5.1, 24.02], [1.73, 4.84, 25.12], [3.86, 7.8, 25.16], [1.34, 0.08, 25.66], [3.49, 3.06, 25.69], [0.88, 2.79, 26.79], [3.93, 5.77, 26.84], [1.27, 5.98, 27.33], [4.29, 1.03, 27.35], [1.7, 0.72, 28.48], [3.85, 3.72, 28.52], [1.32, 3.93, 29.01], [3.53, 6.97, 29.04], [0.95, 6.55, 30.14], [3.93, 1.68, 30.18], [1.27, 1.89, 30.68], [4.18, 4.98, 30.7], [4.17, 8.97, 3.11], [1.27, 13.82, 3.12], [3.93, 13.61, 3.64], [0.96, 10.52, 3.66], [3.55, 10.98, 4.78], [1.32, 15.86, 4.8], [3.85, 15.67, 5.3], [1.69, 12.65, 5.33], [4.25, 13.01, 6.47], [1.27, 9.98, 6.48], [3.92, 9.79, 6.98], [0.9, 14.72, 7.02], [3.54, 15.06, 8.15], [1.31, 12.05, 8.13], [3.84, 11.84, 8.68], [1.68, 8.82, 8.7], [4.24, 9.21, 9.83], [1.31, 14.07, 9.85], [3.96, 13.9, 10.36], [0.95, 10.88, 10.35], [3.65, 11.35, 11.57], [1.28, 8.12, 11.52], [3.84, 8.06, 12.05], [1.64, 12.89, 12.13], [4.09, 13.46, 13.3], [1.5, 10.23, 12.92], [4.17, 10.06, 13.74], [0.93, 14.99, 13.78], [3.4, 15.52, 15.24], [1.56, 12.54, 15.24], [4.0, 12.0, 15.24], [2.03, 9.58, 15.23], [0.92, 15.01, 16.68], [4.17, 10.07, 16.73], [4.1, 13.48, 17.16], [1.5, 10.26, 17.54], [1.66, 12.94, 18.34], [3.85, 8.09, 18.42], [1.29, 8.16, 18.94], [3.64, 11.37, 18.91], [0.94, 10.93, 20.11], [3.97, 13.94, 20.11], [1.31, 14.12, 20.61], [4.25, 9.24, 20.65], [1.71, 8.89, 21.76], [3.85, 11.9, 21.8], [1.32, 12.12, 22.33], [3.52, 15.09, 22.32], [0.88, 14.82, 23.44], [3.93, 9.85, 23.49], [1.27, 10.07, 23.98], [4.29, 13.04, 24.02], [1.73, 12.78, 25.12], [3.86, 15.75, 25.16], [1.33, 8.03, 25.66], [3.49, 11.0, 25.69], [0.87, 10.73, 26.79], [3.93, 13.71, 26.84], [1.27, 13.92, 27.33], [4.29, 8.97, 27.36], [1.7, 8.67, 28.48], [3.85, 11.66, 28.52], [1.32, 11.87, 29.01], [3.53, 14.91, 29.04], [0.95, 14.49, 30.14], [3.93, 9.62, 30.18], [1.27, 9.84, 30.68], [4.18, 12.92, 30.7], [2.81, 7.47, 3.39], [2.38, 4.04, 3.48], [4.97, 1.59, 5.06], [0.21, 6.09, 5.16], [2.82, 3.66, 6.75], [2.38, 0.21, 6.87], [4.99, 5.71, 8.46], [0.23, 2.27, 8.53], [2.8, 7.77, 10.15], [2.41, 4.34, 10.29], [5.01, 1.87, 11.86], [0.19, 6.36, 12.0], [2.86, 3.85, 13.53], [2.37, 0.58, 13.58], [5.0, 5.93, 15.23], [2.45, 8.47, 16.79], [2.85, 3.87, 16.93], [0.19, 6.4, 18.46], [5.01, 1.9, 18.6], [2.42, 4.39, 20.17], [2.8, 7.81, 20.31], [0.23, 2.33, 21.92], [4.99, 5.76, 22.01], [2.39, 0.28, 23.59], [2.81, 3.73, 23.71], [0.22, 6.19, 25.29], [4.97, 1.68, 25.39], [2.38, 4.15, 26.98], [2.82, 7.58, 27.08], [0.22, 2.1, 28.67], [4.96, 5.54, 28.78], [2.38, 0.06, 30.36], [2.81, 3.49, 30.45], [2.81, 15.41, 3.39], [2.38, 11.98, 3.48], [4.96, 9.54, 5.05], [0.22, 14.04, 5.16], [2.81, 11.6, 6.76], [2.38, 8.15, 6.86], [4.99, 13.64, 8.45], [0.22, 10.22, 8.55], [2.83, 15.7, 10.14], [2.4, 12.26, 10.29], [5.02, 9.85, 11.81], [0.22, 14.33, 11.98], [2.73, 11.78, 13.58], [2.45, 8.45, 13.66], [4.79, 14.04, 15.23], [2.37, 16.49, 16.88], [2.73, 11.8, 16.88], [0.21, 14.36, 18.48], [5.02, 9.88, 18.66], [2.41, 12.31, 20.17], [2.83, 15.74, 20.32], [0.22, 10.28, 21.9], [5.0, 13.69, 22.01], [2.39, 8.23, 23.6], [2.81, 11.67, 23.7], [0.22, 14.13, 25.29], [4.97, 9.62, 25.4], [2.38, 12.09, 26.98], [2.82, 15.52, 27.08], [0.22, 10.04, 28.67], [4.96, 13.48, 28.78], [2.38, 8.0, 30.36], [2.81, 11.43, 30.45], [0.07, 2.64, 15.23]], "top_of_the_easiest_route_A": [[1.34, 6.0, 0.19], [4.13, 1.2, 0.31], [3.58, 6.89, 1.5], [1.24, 3.82, 1.57], [3.8, 3.7, 1.83], [1.56, 0.46, 1.91], [1.56, 4.44, 31.91], [3.8, 7.67, 31.99], [1.24, 7.79, 32.25], [3.58, 2.91, 32.32], [4.13, 5.17, 33.51], [1.34, 2.02, 33.63], [1.34, 13.94, 0.19], [4.13, 9.14, 0.31], [3.58, 14.83, 1.5], [1.24, 11.76, 1.57], [3.8, 11.64, 1.83], [1.56, 8.41, 1.91], [1.56, 12.38, 31.91], [3.8, 15.61, 31.99], [1.24, 15.74, 32.25], [3.58, 10.86, 32.32], [4.13, 13.11, 33.51], [1.34, 9.97, 33.63], [2.46, 0.02, 0.13], [4.99, 5.44, 1.63], [0.19, 2.0, 1.74], [0.19, 5.97, 32.08], [4.99, 1.47, 32.19], [2.46, 3.99, 33.69], [2.46, 7.96, 0.13], [4.99, 13.39, 1.63], [0.19, 9.94, 1.74], [0.19, 13.91, 32.08], [4.99, 9.41, 32.19], [2.46, 11.93, 33.69], [4.17, 1.01, 3.11], [1.26, 5.88, 3.13], [3.92, 5.65, 3.64], [0.95, 2.58, 3.67], [3.53, 3.02, 4.77], [1.3, 7.91, 4.8], [3.83, 7.71, 5.3], [1.68, 4.7, 5.33], [4.25, 5.03, 6.46], [1.25, 2.02, 6.47], [3.9, 1.82, 6.97], [0.87, 6.77, 7.01], [3.49, 7.09, 8.14], [1.29, 4.07, 8.13], [3.82, 3.88, 8.65], [1.67, 0.86, 8.69], [4.23, 1.21, 9.81], [1.27, 6.09, 9.79], [3.9, 5.95, 10.35], [0.9, 2.89, 10.34], [3.56, 3.33, 11.51], [1.26, 0.17, 11.52], [3.8, 0.08, 12.04], [1.57, 4.91, 12.05], [4.04, 5.44, 13.22], [1.4, 2.26, 12.98], [4.08, 2.16, 13.72], [0.88, 6.96, 13.81], [3.51, 7.46, 15.02], [1.07, 4.28, 14.92], [3.69, 4.08, 15.32], [1.54, 1.28, 15.2], [0.7, 7.2, 16.63], [4.1, 1.88, 16.57], [4.31, 5.42, 17.26], [1.3, 2.46, 17.29], [1.79, 5.06, 18.38], [3.77, -0.22, 18.37], [1.38, 0.39, 18.87], [3.5, 3.24, 19.09], [0.86, 3.06, 20.12], [3.97, 5.96, 20.14], [1.32, 6.21, 20.64], [4.34, 1.01, 20.81], [1.78, 1.01, 21.76], [3.88, 3.94, 21.85], [1.37, 4.19, 22.34], [3.48, 7.11, 22.36], [0.86, 6.93, 23.46], [3.94, 1.9, 23.52], [1.28, 2.15, 24.0], [4.34, 5.09, 24.06], [1.78, 4.87, 25.13], [3.86, 7.81, 25.18], [1.35, 0.11, 25.68], [3.5, 3.05, 25.72], [0.87, 2.82, 26.8], [3.94, 5.77, 26.86], [1.28, 6.0, 27.35], [4.31, 1.02, 27.36], [1.73, 0.75, 28.48], [3.85, 3.72, 28.53], [1.32, 3.94, 29.02], [3.54, 6.97, 29.05], [0.95, 6.56, 30.15], [3.94, 1.68, 30.18], [1.27, 1.9, 30.69], [4.18, 4.98, 30.71], [4.17, 8.96, 3.11], [1.26, 13.82, 3.13], [3.92, 13.6, 3.64], [0.95, 10.52, 3.67], [3.53, 10.96, 4.78], [1.3, 15.86, 4.8], [3.83, 15.65, 5.3], [1.68, 12.65, 5.33], [4.25, 12.98, 6.45], [1.25, 9.97, 6.48], [3.9, 9.76, 6.97], [0.86, 14.72, 7.01], [3.49, 15.03, 8.13], [1.3, 12.03, 8.12], [3.83, 11.82, 8.65], [1.67, 8.81, 8.69], [4.21, 9.15, 9.82], [1.26, 14.07, 9.78], [3.9, 13.9, 10.34], [0.88, 10.88, 10.31], [3.6, 11.32, 11.5], [1.22, 8.06, 11.49], [3.78, 8.03, 12.04], [1.58, 12.91, 12.01], [4.02, 13.43, 13.26], [1.52, 10.18, 12.8], [3.99, 10.06, 13.76], [0.9, 14.91, 13.78], [3.37, 15.36, 15.21], [0.96, 12.18, 14.68], [3.58, 12.11, 15.29], [1.3, 9.38, 15.12], [0.97, 14.95, 16.63], [3.86, 10.08, 16.87], [4.48, 13.21, 17.23], [1.09, 10.99, 17.05], [1.88, 13.2, 18.5], [3.98, 8.03, 18.56], [1.4, 8.19, 18.95], [3.5, 11.26, 19.06], [0.95, 11.09, 20.15], [4.03, 13.91, 20.18], [1.27, 14.24, 20.66], [4.33, 9.19, 20.71], [1.82, 8.94, 21.76], [3.88, 11.88, 21.86], [1.38, 12.24, 22.4], [3.42, 14.94, 22.39], [0.82, 14.9, 23.47], [3.96, 9.84, 23.52], [1.3, 10.09, 24.0], [4.37, 12.99, 24.06], [1.78, 12.84, 25.14], [3.87, 15.74, 25.18], [1.35, 8.05, 25.68], [3.48, 10.98, 25.73], [0.87, 10.76, 26.8], [3.95, 13.71, 26.86], [1.28, 13.94, 27.36], [4.31, 8.96, 27.38], [1.72, 8.69, 28.48], [3.85, 11.66, 28.53], [1.32, 11.88, 29.02], [3.54, 14.92, 29.05], [0.95, 14.5, 30.16], [3.94, 9.62, 30.19], [1.27, 9.84, 30.69], [4.18, 12.92, 30.72], [2.8, 7.46, 3.38], [2.37, 4.03, 3.46], [4.95, 1.58, 5.04], [0.2, 6.08, 5.15], [2.79, 3.63, 6.74], [2.36, 0.19, 6.84], [4.95, 5.69, 8.42], [0.19, 2.24, 8.52], [2.75, 7.73, 10.13], [2.35, 4.29, 10.22], [5.0, 1.86, 11.8], [0.13, 6.32, 11.97], [2.73, 3.86, 13.48], [2.35, 0.4, 13.59], [4.86, 5.99, 15.26], [3.01, 3.8, 17.32], [0.25, 6.44, 18.61], [6.5, 1.09, 17.11], [2.43, 4.37, 20.29], [2.86, 7.78, 20.36], [0.26, 2.34, 21.97], [5.0, 5.76, 22.07], [2.42, 0.29, 23.58], [2.86, 3.71, 23.74], [0.24, 6.2, 25.32], [4.99, 1.68, 25.38], [2.39, 4.16, 26.98], [2.83, 7.59, 27.09], [0.22, 2.11, 28.68], [4.97, 5.54, 28.78], [2.38, 0.06, 30.35], [2.82, 3.49, 30.44], [2.8, 15.41, 3.37], [2.37, 11.98, 3.46], [4.95, 9.52, 5.04], [0.2, 14.03, 5.15], [2.79, 11.58, 6.73], [2.36, 8.14, 6.84], [4.95, 13.63, 8.42], [0.19, 10.19, 8.51], [2.77, 15.69, 10.12], [2.36, 12.26, 10.21], [4.94, 9.82, 11.8], [0.12, 14.29, 11.96], [5.22, 10.54, 15.36], [2.34, 8.37, 13.7], [4.84, 13.92, 15.24], [2.6, 11.82, 13.48], [2.49, 16.4, 16.92], [2.84, 11.96, 17.25], [0.23, 14.44, 18.55], [4.97, 9.83, 18.73], [2.37, 12.39, 20.39], [2.88, 15.73, 20.3], [0.23, 10.24, 21.74], [5.01, 13.7, 22.07], [2.4, 8.26, 23.61], [2.82, 11.67, 23.74], [0.24, 14.16, 25.31], [4.99, 9.62, 25.41], [2.38, 12.1, 26.99], [2.83, 15.53, 27.09], [0.22, 10.05, 28.66], [4.97, 13.48, 28.78], [2.38, 8.0, 30.36], [2.82, 11.43, 30.44], [-0.07, 10.7, 15.22]]}, "run_times": ["search for forms and paths on the learned potential PET-MAD, 3 runs (239 atoms): 2 to 12,975 s each on 16 vCPUs (AMD EPYC, AMD EPYC 9755, Intel Xeon).", "r²SCAN relaxations of forms, paths and saddles in the DFT code, 115 runs (239 atoms): 9 to 469 s each on one H100.", "search for forms and paths on the learned potential PET-MAD, 33 runs (239 atoms): 2 to 17,161 s each on 8 vCPUs (AMD EPYC, AMD EPYC 9755, Intel Xeon).", "r²SCAN single point, with a search for lower electronic states, in the DFT code, 23 runs (239 to 240 atoms): 27 to 49 s each on one H100.", "HSE06 stresses of the perfect crystal, for its lattice, in the DFT code (12 atoms): 42 s on 16 vCPUs (AMD EPYC).", "HSE06 single point, with a search for lower electronic states, in the DFT code, 7 runs (239 to 240 atoms): 80 to 108 s each on one H100.", "r²SCAN electronic permittivity of the perfect crystal (12 atoms): 29 s on 16 vCPUs (AMD EPYC).", "DD-PBE0 stresses of the perfect crystal, for its lattice, in the DFT code (12 atoms): 34 s on 16 vCPUs (AMD EPYC).", "DD-PBE0 single point, with a search for lower electronic states, in the DFT code, 6 runs (239 atoms): 91 to 100 s each on one H100.", "PBEsol stresses of the perfect crystal, for its lattice, in the DFT code (12 atoms): 10 s on 16 vCPUs (AMD EPYC).", "PBEsol single point, with a search for lower electronic states, in the DFT code, 7 runs (239 to 240 atoms): 16 to 29 s each on one H100.", "DD-PBE0 single point, with a search for lower electronic states, in the DFT code, 2 runs (240 atoms): 86 to 99 s each on one H200.", "r²SCAN band edges of the perfect crystal (12 atoms): 5 s on 16 vCPUs (AMD EPYC).", "HSE06 band edges of the perfect crystal (12 atoms): 14 s on 16 vCPUs (AMD EPYC).", "DD-PBE0 band edges of the perfect crystal (12 atoms): 16 s on 16 vCPUs (AMD EPYC).", "PBEsol band edges of the perfect crystal (12 atoms): 4 s on 16 vCPUs (AMD EPYC).", "r²SCAN relaxations of forms, paths and saddles in the DFT code, 42 runs (239 atoms): 134 to 3,706 s each on 16 vCPUs (AMD EPYC 9755, Intel Xeon 6975P-C, Intel Xeon Platinum 8488C).", "HSE06 single point, with a search for lower electronic states, in the DFT code (240 atoms): 86 s on one H200.", "PBEsol single point, with a search for lower electronic states, in the DFT code (240 atoms): 21 s on one H200."]}